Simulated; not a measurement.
{"formula": "Ba2Mg4AgSn3", "space_group": "P-4m2", "property": "orbital make-up of the electronic states", "method": {"name": "r²SCAN, with Löwdin's projections of the states", "program": "our DFT code", "known_error": "In our tests on 61 crystals, our DFT code and VASP agreed within 0.05 eV on a centre and 1 point on a share nine times in ten, but another choice of orbitals often changes a share by 10 to 60% of itself, and typically moves a centre by 0.1 eV, or by 0.3 for an early metal's d and 0.7 for a metal's p."}, "notes": ["Our DFT code projects the states on free atoms' orbitals, made orthogonal by Löwdin's method, and our own script averages over energy, so counts and shares are approximate.", "A shell's centre is the mean energy of the middle 80% of its filled states, over all its element's atoms, and its marks are the means around their 10% and 90% points. Its count includes its share of the bonds, so a formally empty shell has one too.", "Energies are from the Fermi level, and states are counted down to −12 eV, or −17 for Ba 5p, Sn 5s and Sn 5p. A shell may have gaps between its marks, so its centre is a mean and needn't be a level. Weight in a distant band can pull a mark far out, and the centre too.", "Densities of states are of both spins, and are converged to about 5%, except beside narrow peaks and in dips. Those at the Fermi level are averaged over about 0.1 eV, so beside a steep edge they take in its tail.", "The rest of the states lies in shells that aren't named, such as most elements' outer s, or in no orbital, as between the atoms. Most metals' empty p shells aren't projected on, so their neighbours' counts and shares take in part of that weight.", "The empty d shell of Ba is projected on for the shares, and not for the counts.", "The d shell of Ba is wide enough to take in part of the neighbours' states, so its weight at the Fermi level can be too high.", "These states are calculated without spin–orbit coupling, which would split Ba 5p and Sn 5p."], "values": {"filled_shells": {"Ba 5p": {"electrons_per_atom": 6.0, "centre_eV": -14.03, "lower_mark_eV": -14.1, "upper_mark_eV": -13.9}, "Ag 4d": {"electrons_per_atom": 9.9, "centre_eV": -5.16, "lower_mark_eV": -5.3, "upper_mark_eV": -4.8}, "Sn 5s": {"electrons_per_atom": 1.7, "centre_eV": -7.31, "lower_mark_eV": -8.1, "upper_mark_eV": -4.2}, "Sn 5p": {"electrons_per_atom": 4.3, "centre_eV": -1.88, "lower_mark_eV": -3.8, "upper_mark_eV": -0.6}}, "states_at_the_fermi_level_per_eV_per_atom": 0.39, "mean_states_per_eV_per_atom_in_ranges_from_the_fermi_level": {"−1.5 to 0 eV": 0.5, "−0.3 to 0 eV": 0.25, "0 to 0.3 eV": 0.44, "0 to 1.5 eV": 0.29}, "shares_at_the_fermi_level_percent": {"Ba 5d": 35, "Sn 5p": 28, "Sn 5s": 1, "the rest": 35}, "states_at_the_fermi_level_per_eV_per_atom_of_its_element": {"Ba 5d": 0.68, "Ag 4d": 0.018, "Sn 5s": 0.013, "Sn 5p": 0.37}}, "structure": {"cell": {"a": 4.929, "c": 11.8}, "sites": [["Ba", "2g", 0, 0.5, 0.2549], ["Mg", "1a", 0, 0, 0], ["Mg", "1b", 0.5, 0.5, 0], ["Mg", "2g", 0, 0.5, 0.6198], ["Ag", "1c", 0.5, 0.5, 0.5], ["Sn", "1d", 0, 0, 0.5], ["Sn", "2g", 0, 0.5, 0.8609]], "relaxed_in": "r²SCAN", "starting_structure": "a calculated one from the Alexandria database"}, "ground_state": {"method": "r²SCAN", "program": "our DFT code", "energy_above_hull_meV_per_atom": 52, "magnetic_order": "none"}, "notes_on_the_results": {"notes": ["Within 1.5 eV of the Fermi level the density of states, per eV and atom and averaged over about 0.1 eV, is highest (0.92) at −1.45 eV. It stays above half of that from −1.98 to −0.83 eV, which reaches beyond those 1.5 eV. Within 1.5 eV of the Fermi level it is lowest (0.074) at +1.00 eV."]}, "run_times": {"this_property": ["Our DFT code, r²SCAN single point with density of states, 2 runs (10 atoms, 147 k-points, 1,014-point k-mesh for the density of states): 30 s each on 16 vCPUs (AMD EPYC).", "Of these, the runs added for the analysis of the shells (methods run: r²SCAN) used 8.0 vCPU-minutes.", "Of these, the runs added for the analysis of the Fermi level (methods run: r²SCAN) used 8.0 vCPU-minutes.", "A calculation may also rest on runs that weren't added for it."]}}